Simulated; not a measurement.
{"formula": "Rb2MnU3O12", "space_group": "R-3m", "property": "effective masses", "method": {"name": "r²SCAN+U without spin–orbit coupling or phonons, as the bare bands' conductivity masses, averaged over each edge's carriers at 300 K", "program": "The DFT code and BoltzTraP2 26.3.1"}, "notes": ["A carrier's mass is the harmonic mean over directions.", "The distance to the next band is the least at one k-point, among the states within 0.1 eV of the edge.", "The masses are averaged over magnetic domains.", "The moments are held in their order, which a real crystal may have lost at 300 K. Another order, even of nearly the same energy, can halve or double a heavy mass.", "These masses can depend strongly on the U, and with the same U two codes differed by a quarter in one of our tests. Real carriers in such a crystal may hop as small polarons, which are left out.", "In reality an actinide's 5f bands are much changed by spin–orbit coupling and by correlation, which are left out, so the figures for any edge that is made of them are only a rough guide.", "The remaining notes are on the crystal's structure and ground state.", "In our tests on oxides, the gap in r²SCAN with a U missed measured ones by 0.5 eV on average, and was about as often too wide as too narrow.", "With spin–orbit coupling a gap in r²SCAN+U is usually too narrow, so it needn't be nearer the real one than the gap without.", "r²SCAN+U can choose the wrong magnetic order, or give one to a crystal that really has none."], "caution": "Some of these results are doubtful; see the notes after them.", "structure": {"cell": {"a": 7.826, "c": 17.489}, "sites": [["Rb", "6c", 0, 0, 0.3679], ["Mn", "3a", 0, 0, 0], ["U", "9d", 0.5, 0, 0.5], ["O", "18h", 0.1153, 0.8847, 0.9397], ["O", "18h", 0.128, 0.872, 0.1989]], "relaxed_in": "r²SCAN+U (U = 1.7 eV on Mn and 1 eV on uranium)", "starting_structure": "a calculated one from the Alexandria database"}, "values": {"electron_mass_mₑ": 5.6, "electron_masses_by_direction_mₑ": {"in the ab plane": 9.8, "along c": 3.0}, "electron_density_of_states_mass_mₑ": 6.3, "effective_density_of_conduction_states_at_300_K_per_cm3": 4e+20, "distance_to_the_next_conduction_band_of_its_spin_eV": 0.02, "hole_mass_mₑ": 3.3, "hole_masses_by_direction_mₑ": {"in the ab plane": 7.8, "along c": 1.5}, "hole_density_of_states_mass_mₑ": 7.5, "effective_density_of_valence_states_at_300_K_per_cm3": 5.2e+20, "distance_to_the_next_valence_band_of_its_spin_eV": 0.0}, "ground_state": {"method": "r²SCAN+U", "program": "dft", "energy_above_hull_meV_per_atom": 45, "magnetic_order": "antiferromagnetic", "kind_of_order_is_decided_in_this_method": false}, "notes_on_the_results": {"notes": ["The magnetic cell is twice as large as the crystal's primitive cell. That folds the bands, so the next band can be the same one, brought from another wavevector.", "The remaining notes are on the crystal's structure and ground state.", "The magnetic order is undecided, since the lowest states are too close to rank with confidence. The spins lie 7.4 Å or more apart and hardly couple, so they would be paramagnetic at all but the lowest temperatures.", "The ground state's band edges weren't searched for again with spin–orbit coupling, so its gap with that may be too wide."], "on_the_method": {"known_error": "We have no test on magnets or on bands as narrow as its electrons' and holes', whose masses depend strongly on the functional and the U, and whose real carriers often hop as small polarons."}}, "run_times": {"this_property": ["r²SCAN+U single point with band energies, 8 runs (36 atoms, 108 k-points, spin-polarised): from 59 s (bands at 1 k-point) to 8.5 min (bands at 263 k-points) on 16 vCPUs, summing to 37 min.", "BoltzTraP2, band interpolation and Boltzmann transport (36 atoms, 36 bands, 477 irreducible k-points): 11 s on 4 vCPUs (AMD EPYC).", "Together these used 9.8 vCPU-hours."]}}